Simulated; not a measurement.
{"formula": "Li2HfTiIr2Sn2", "space_group": "P-4m2", "property": "refractive index and optical absorption", "method": {"name": "r²SCAN by independent particles, moved to HSE06's gap, without excitons, local fields, phonons or spin–orbit coupling", "program": "dft", "known_error": "In our tests on 54 crystals with direct gaps over 1.2 eV, it missed the refractive index measured below the gap by 3% on average, while Abbe numbers were about a quarter too high, and absorption near the edge was often only half the measured."}, "notes": ["If p, d or f levels of Ir form a band edge, spin–orbit coupling mixes them, which can brighten a weak or forbidden transition, though not one that parity forbids, and can shrink the spread between polarisations.", "The onsets share the error of HSE06's gap. In our tests on nine compounds of Pd, Pt or Ir without moments, none an oxide, fluoride or chloride, HSE06 missed the measured gap by 0.3 eV on average, either way.", "Coordinates of k are in the reciprocal axes of the conventional cell.", "The remaining notes are on the crystal's structure and ground state.", "In an intermetallic compound, boride, carbide or silicide of a transition metal, the gap in r²SCAN can be too wide as well as too narrow."], "caution": "Some of these results are doubtful; see the notes after them.", "values": {"refractive_index_at_long_wavelengths": 3.88, "electronic_permittivity": 15.0, "refractive_index_at_589_nm": 4.93, "refractive_index_at_589_nm_by_polarisation": {"across c": 4.99, "along c": 4.79}, "birefringence_at_long_wavelengths": 0.018, "birefringence_at_589_nm": 0.197, "abbe_number": null, "onset_of_direct_absorption_at_1_per_μm_eV": 2.16, "onset_above_band_gap_eV": 0.41, "onset_of_direct_absorption_at_10_per_μm_eV": 2.33, "direct_absorption_at_589_nm_per_μm": 0.06, "efficiency_of_an_ideal_solar_cell_0.5_μm_thick_by_direct_absorption_percent": 15.2}, "structure": {"cell": {"a": 4.491, "c": 6.358}, "sites": [["Li", "2g", 0, 0.5, 0.2632], ["Hf", "1a", 0, 0, 0], ["Ti", "1c", 0.5, 0.5, 0.5], ["Ir", "2g", 0, 0.5, 0.7445], ["Sn", "1b", 0.5, 0.5, 0], ["Sn", "1d", 0, 0, 0.5]], "relaxed_in": "r²SCAN", "starting_structure": "a calculated one from the Open Quantum Materials Database"}, "ground_state": {"method": "r²SCAN", "program": "dft", "energy_above_hull_meV_per_atom": 4, "magnetic_order": "none"}, "notes_on_the_results": {"notes": ["Every transition is moved up by 0.42 eV, which makes the least direct gap 2.09 eV, as in HSE06. The band gap in HSE06 is 1.75 eV, and without phonons nothing is absorbed between the two.", "The transition across r²SCAN's least direct gap, at a point near k = (0.36, 0, 0), is forbidden or nearly so: its Kane energy 2|p|²/m is under 0.01 eV. The first transition at that point whose mean Kane energy is 1 eV or more lies 1.40 eV higher.", "Some polarisation reaches 1 per μm at 2.15 eV, and at 2.26 eV all of them do, a spread of 0.11 eV. By axis, it is first reached at 2.15 eV across c and 2.26 eV along c.", "Up to 9 eV, the mean ε₂, smoothed by 0.1 eV, has peaks of 24 at 3.1 eV, 21 at 4.8 eV and 14 at 6.0 eV.", "Light of 589 nm lies above the direct gap, so the index there is the real part of a complex one, which we haven't tested and which can change fast with the wavelength. The mean index rises by 0.8554 from 656 to 486 nm, for an Abbe number of 4.6, which doesn't count, since the crystal absorbs at or near those wavelengths.", "Sunlight (AM1.5G) offers 21.1 mA/cm² above the band gap of 1.75 eV, of which a film 500 nm thick on a mirror, with no reflection at its front, absorbs 11.5 by direct transitions. With only the radiative loss of a perfect absorber with that gap, a film's efficiency would be 15.2%. With so indirect a gap a real film also absorbs with a phonon's help, as silicon does, and could be far more efficient."]}, "run_times": {"this_property": ["HSE06 single point with band energies (8 atoms, 108 k-points, bands at 7 k-points): 13 s on 16 vCPUs (AMD EPYC).", "r²SCAN single point with independent-particle optics (8 atoms, 150 k-points, 75-point k-mesh for the optics, 100 bands, k·p interpolation between the k-points): 76 s on 4 vCPUs (Intel Xeon).", "r²SCAN single point with independent-particle optics (8 atoms, 150 k-points, 1 k-point for the optics, 33 empty bands): 29 s on 4 vCPUs (Intel Xeon).", "Together these used 10 vCPU-minutes."]}}